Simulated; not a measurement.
{"formula": "Ir2ZrGe", "space_group": "Cmcm", "property": "Mössbauer parameters", "of": {"nucleus": "193Ir"}, "method": {"name": "r²SCAN", "program": "dft", "known_error": "These runs use's own PAW data, which differ from the ground state's."}, "notes": ["Spin–orbit coupling is left out, which can move the gradients at and beside Ir. In our tests it moved some heavy elements' by next to nothing, and Bi's in Bi₂Se₃ by over half."], "values": {"sites": {"Ir": {"isomer_shift_mm_per_s": 0.04, "quadrupole_splitting_mm_per_s": 2.91, "Vzz_1e21_V_per_m2": 17.6, "asymmetry": 0.69, "Vzz_axis": "along a"}}}, "structure": {"cell": {"a": 3.682, "b": 9.993, "c": 7.052}, "sites": [["Ir", "8f", 0, 0.1321, 0.0484], ["Zr", "4c", 0, 0.4514, 0.25], ["Ge", "4c", 0, 0.7334, 0.25]], "relaxed_in": "r²SCAN", "starting_structure": "a calculated one from the Alexandria database"}, "ground_state": {"method": "r²SCAN", "program": "dft", "energy_above_hull_meV_per_atom": 97, "magnetic_order": "none"}, "notes_on_the_results": {"notes": ["The parameters are for atoms at rest. Velocities are for the γ ray of 73 keV. The splitting has the sign of eQVzz, for the ground level's tabulated quadrupole moment Q of +751 mb (Stone, IAEA, INDC(NDS)-0833, 2021).", "By Löwdin's projections in the DFT code, Ir's d orbitals hold 8.05 electrons, and dxy + dx²−y² − (dxz + dyz)/2 − dz² is −0.10, with z along the axis of Vzz. These counts move charge from anions to cations, so they compare only between sites with like neighbours, and to about 0.03 electron. A positive imbalance makes Vzz more positive, but uneven p orbitals, which aren't counted, often outweigh it.", "The isomer shift is against Ir metal, from the density at the nucleus by a straight line that is fitted to the measured shifts of 7 sites. So few sites make the known error itself unsure, and five of them are complex ions, which we calculated in salts of our own choice."]}, "run_times": {"this_property": ["r²SCAN single point with electric field gradients (8 atoms, 3,240 k-points): 2.6 min on 4 vCPUs (Intel Xeon).", "r²SCAN single point with electric field gradients on a coarser k-mesh as a check (8 atoms, 1,470 k-points): 1.9 min on 4 vCPUs (Intel Xeon).", "r²SCAN single point (8 atoms, 750 k-points): 50 s on 4 vCPUs (Intel Xeon).", "Together these used 21 vCPU-minutes."]}}